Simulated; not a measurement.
{"formula": "Ca2MgSi2O7", "space_group": "P-42_1m", "property": "the electronic and static permittivities, Born charges and optical vibrations at Γ", "method": {"name": "the dielectric response, starting from the crystal as relaxed in revPBE", "program": "our DFT code", "run_in": "revPBE", "as_run": ["Our DFT code calculated the response to a field and the vibrations at Γ by perturbation theory in revPBE, for the relaxed crystal."], "by_quantity": ["birefringence: revPBE, of the electrons alone, at long wavelengths; in size", "refractive index: revPBE, of the electrons alone, at long wavelengths"], "in_general": "Perturbation theory gives the electronic permittivity and, except in most magnets, the Born charges. Where it can't take the ground state's functional, another stands in. Harmonic vibrations give the ions' part. Against measurements, r²SCAN's electronic permittivity was typically 5% off (HSE06's 2%), at worst 31% high or 66% low, and the top frequency 3%. Across 120 crystals, r²SCAN's static permittivity was typically 4% off below 20, and 21% above. Our DFT code gives the electrons' response and force constants. A repeat uses VASP. Our own scripts take slopes where runs give only forces or Berry phases, impose symmetry and sum rules, find the modes, and apply Gonze and Lee's formulas."}, "notes": ["Our DFT code calculated the response to a field and the vibrations at Γ by perturbation theory in revPBE, for the relaxed crystal."], "caution": "Some of these results are doubtful; see the notes after them.", "structure": {"cell": {"a": 7.969, "c": 5.113}, "sites": [["Ca", "4e", 0.1727, 0.6727, 0.5009], ["Mg", "2a", 0, 0, 0], ["Si", "4e", 0.3592, 0.8592, 0.0703], ["O", "2c", 0, 0.5, 0.8147], ["O", "4e", 0.3556, 0.8556, 0.7538], ["O", "8f", 0.082, 0.1855, 0.7815]], "relaxed_in": "revPBE", "starting_structure": "a calculated one from the Materials Project"}, "values": {"electronic_permittivity": 2.85, "static_permittivity": 13.6, "refractive_index": 1.688, "birefringence": 0.014, "lowest_optical_vibration_at_Γ_in_cm⁻¹": -21, "highest_vibration_at_Γ_without_the_longitudinal_shift_in_cm⁻¹": 959, "highest_vibration_at_Γ_with_the_longitudinal_shift_in_cm⁻¹": 1039}, "notes_on_the_results": {"notes": ["Electronic permittivity ε∞, with the ions held: 2.83 in the plane of a and b and 2.88 along c, with a mean of 2.85. Well below the gap and above the vibrations, the mean gives a refractive index of 1.688, and the birefringence is 0.014, with the higher index for a field along c.", "Born charges in e, as means over directions: Ca +2.44 (principal values +2.10, +2.44 and +2.78), Mg +1.96 (principal values +1.61, +2.14 and +2.14), Si +2.77, O1 −1.89 (principal values −2.88, −1.51 and −1.29), O2 −1.75 (principal values −2.29, −1.58 and −1.38), O3 −1.75 (principal values −2.05, −1.69 and −1.51).", "Static permittivity, with the ions free and the cell held: 16.2 in the plane of a and b and 8.35 along c, with a mean of 13.6. Of the 10.7 that the ions add to the mean, 5.79 comes from the vibration at 106 cm⁻¹ (kinetic energy 46% O and 44% Ca) and 0.98 from that at 55 cm⁻¹ (52% O and 34% Ca). No mean frequency of the polar vibrations is given, since the lowest vibration came out imaginary.", "Optical vibrations at Γ, without the longitudinal shift, run from 21i to 959 cm⁻¹, and number 69. The lowest one's kinetic energy is 52% Ca and 45% O, and the highest one's 52% O and 48% Si. With the field that a long polar wave brings, the highest frequency in any direction is 1039 cm⁻¹.", "The lowest frequency is too near zero to tell whether the crystal would distort, since for such a vibration a real one under 26 cm⁻¹ can't be told from an imaginary one.", "By site, the lowest vibration's kinetic energy is 52% Ca, 25% O3 and 20% O2."], "on_the_method": {"caveats": ["No mean frequency of the polar vibrations is given, since the lowest vibration came out imaginary.", "The lowest frequency is too near zero to tell whether the crystal would distort, since for such a vibration a real one under 26 cm⁻¹ can't be told from an imaginary one."]}}, "run_times": {"this_calculation": ["Our DFT code, revPBE DFPT Γ-point phonons, permittivity and Born charges with their ground state (24 atoms, 24 k-points, 96-point k-mesh for the field's response in a reduced basis): 2.5 min on 16 vCPUs (Intel Xeon)."]}}